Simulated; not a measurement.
{"step": "CH2CHCHC* → CHCHCHC* + H*", "face": "θ-CuAl₂(001)", "about": "Part of a network of reactions for the thermal atomic layer deposition of CuAl2 on itself. The slab was cut from the crystal at rev-vdW-DF2's lattice (a = 6.044, c = 4.870 Å), and is 7.1 Å thick, with its lowest 55% of atoms held and Al outermost. In rev-vdW-DF2 it had the lowest surface energy of 29 endings of 9 low-index faces that aren't polar, each in its smallest cell, at chemical potentials midway between those of the film's equilibria with its two neighbouring solids. In rev-vdW-DF2's tests of this slab with Cl, CO and an adatom, a finer k-mesh than the energies' moved an energy of adsorption by up to 0.07 eV (5.8%), a wider cell (where the site was the same) by 0.02 eV (1.8%), and more held layers by 0.10 eV (8.0%), where the percentages are of those energies' mean size. The film is taken to be this form of the crystal, though it may grow in another, or be amorphous.", "method": "Plane-wave PAW DFT in our DFT code. rev-vdW-DF2 made the structures and vibrations, from starts that learned potentials proposed, and r²SCAN+rVV10, optB88-vdW and RPBE are single points on those structures. optB88-vdW is close kin to rev-vdW-DF2, so their agreement shows little, and RPBE has no dispersion, so it binds large fragments too weakly. A star marks what is adsorbed. Each fragment is alone in its cell on a clean face, where a film that grows is crowded and rough. Energies are electronic, with no zero-point energy unless they say so. The slab is Al64Cu24, with its lowest 48 atoms held, in a cell of 1.46 nm² by 25 Å, with a dipole correction. Its k-mesh is 3×3 for structures and 3×3 for energies, which are extrapolated from a Gaussian smearing of 0.2 eV. Each energy had a search for lower electronic states. rev-vdW-DF2's also tested for a magnet, and the other methods have spin only where it found one. Wavenumbers are with the slab held still, so by the reduced mass the stretch of a bond to one of its atoms is too low, by up to about half where that atom is much the lighter. Reactants and products are each at their lowest found, and apart, from runs that aren't among those timed here. Atoms count as bonded within 1.22 times the sum of their covalent radii plus 0.1 Å, and hollows of different stacking aren't told apart.", "search": "The learned potential PET-MAD began 18 scans and 40 guesses with the bonds half made, and refined the lowest, which it also tried at 24 other places. Another learned potential climbed from 32 copies of the lowest tops. DFT tried 4 of the lowest paths, and a lower one may exist. Moves between sites and conformers are taken to be faster than the step. One calculator jumped between all these structures, which is the likely cause of any warning on its trajectory's energy.", "known_errors": ["Against 15 barriers of small molecules on Ru, Rh, Ir and NiAl, derived from measurements (three are those of functionals that match molecular beams, one of them RPBE), the mean absolute error was 0.41 eV (46% of the mean size) in rev-vdW-DF2, 0.50 (55%) in r²SCAN+rVV10, 0.35 (39%) in optB88-vdW and 0.16 (18%) in RPBE. On average rev-vdW-DF2 put the 7 from the gas 0.56 eV (77%) too low, the 5 splittings on the surface 0.29 eV (31%) too low and the 3 recombinations 0.28 eV (22%) too high. In rev-vdW-DF2, 29 differences between them of over 0.2 eV (0.87 on average) were 58% off, and 86% had the right sign. So rev-vdW-DF2 missed our pass mark (0.2 eV and 25%, with differences under 50% off and 85% right in sign). RPBE met it. Trends between faces are barely tested. No measured case had a halogen, a precursor or a large ligand, or was on Mo or a silicide.", "A random 162 steps were searched again on PET-MAD alone, about three times as hard and from another seed. In rev-vdW-DF2 its top was over 0.1 eV lower (about 14% of a typical barrier) in 24, and that much higher in 11. Only 10 of the lower ones were converged saddles that lead to the products, and those were at most 0.5 eV lower.", "As a test of the program alone, VASP made r²SCAN+rVV10 single points on the same structures for 1099 steps of smaller fragments without spin. Its barriers differed from our DFT code's by a mean 0.004 eV (0.6% of their mean size), and by at most 0.03."], "outcome": "The top is a saddle that was converged on DFT's forces, with a negative curvature along its mode. DFT relaxations from its two sides gave the structures before and after it. Those could stop at 0.05 eV/Å, so either may be a shelf and no true minimum.", "top_above_the_reactants_eV": {"rev-vdW-DF2": 1.37, "r²SCAN+rVV10": 1.53, "optB88-vdW": 1.31, "RPBE": 1.39, "range": "0.22 eV, 16% of their mean size (0.22 eV without RPBE)"}, "reaction_energy_eV": {"rev-vdW-DF2": 0.67, "r²SCAN+rVV10": 0.62, "optB88-vdW": 0.68, "RPBE": 0.85, "range": "0.23 eV, 33% of their mean size (0.06 eV without RPBE)", "signs": "agree"}, "rates": {"about": "By transition-state theory, at kT/h over the highest in free energy of the top and the two sides, with no tunnelling, diffusion or count of equivalent paths. Where two fragments meet, a constant is per site, and is to be multiplied by both coverages. The adsorbate's atoms vibrate harmonically on a rigid slab, with imaginary modes and those under 50 cm⁻¹ raised to that, which understates the entropy of what is loosely bound.", "°C": [200, 300, 400], "forward": {"rev-vdW-DF2_zero_point_change_to_the_top_eV": -0.16, "rev-vdW-DF2_prefactor_over_the_top_at_300_°C_per_s": "9.8e+12", "log10_rate_constant_per_s": {"rev-vdW-DF2": [0.1, 2.4, 4.0], "r²SCAN+rVV10": [-1.7, 1.0, 2.8], "optB88-vdW": [0.7, 2.9, 4.4], "RPBE": [-0.1, 2.2, 3.9], "range": [2.4, 1.9, 1.6], "range_without_RPBE": [2.4, 1.9, 1.6]}}, "backward": {"rev-vdW-DF2_zero_point_change_to_the_top_eV": -0.01, "rev-vdW-DF2_prefactor_over_the_top_at_300_°C_per_s": "1.2e+13", "log10_rate_constant_per_s": {"rev-vdW-DF2": [5.7, 7.0, 8.0], "r²SCAN+rVV10": [3.5, 5.2, 6.4], "optB88-vdW": [6.4, 7.6, 8.5], "RPBE": [7.4, 8.4, 9.1], "range": [3.9, 3.2, 2.7], "range_without_RPBE": [2.9, 2.4, 2.1]}}}, "in_rev-vdW-DF2": {"apart": {"CH2CHCHC*": "C to 3 Al; C to 1 Al (×2)", "CHCHCHC*": "C to 2 Al and 1 Cu; C to 1 Al (×2); C to 2 Al", "H*": "H to 1 Al"}, "along_the_path": {"before": {"eV_against_the_top_on_the_structures_mesh": -1.37, "parting_C6–H8_Å": 1.11, "bonded": "C to 3 Al; C to 1 Al (×2)"}, "top": {"eV_against_the_top_on_the_structures_mesh": 0.0, "parting_C6–H8_Å": 1.95, "bonded": "C to 3 Al; C to 1 Al; H to 1 Al"}, "after": {"eV_against_the_top_on_the_structures_mesh": -0.39, "parting_C6–H8_Å": 3.56, "bonded": "C to 3 Al; C to 1 Al; H to 1 Al"}}, "at_the_top": {"bonds_to_the_slab_Å": {"C1–Al(s)": [2.01, 2.02, 2.07], "C6–Al(s)": [2.02], "H8–Al(s)": [1.69]}, "own_bonds_Å": {"C1–C2": 1.41, "C2–H3": 1.1, "C2–C4": 1.41, "C4–H5": 1.1, "C4–C6": 1.4, "C6–H7": 1.1}, "bader_charge_e": -2.97, "bader_charges_e": {"C1": -1.77, "C2": -0.04, "H3": 0.02, "C4": -0.02, "H5": 0.01, "C6": -0.66, "H7": 0.01, "H8": -0.53}, "work_function_eV": {"clean": 4.06, "with_it": 4.06}, "largest_move_of_a_slab_atom_Å": 0.59, "wavenumbers_cm-1": "735i 95 171 202 311 365 439 484 523 653 713 758 853 920 1017 1127 1197 1250 1360 1418 1459 2951 2983 3022", "structure_Å": "C1 0.00 0.00 1.29; C2 0.64 0.01 2.55; H3 0.46 -0.81 3.26; C4 1.38 1.11 3.04; H5 1.60 1.10 4.12; C6 1.64 2.26 2.30; H7 1.94 3.13 2.92; H8 -0.21 2.68 1.87; Al(s) 1.42 -0.33 -0.10; Al(s) -1.28 -1.22 0.33; Al(s) -0.60 1.81 0.48; Al(s) 2.35 2.53 0.42"}}, "run_times": ["a search for a fragment's poses with the learned potential PET-MAD (96 atoms): 521 s on 16 vCPUs (Intel Xeon).", "a search for a step's saddles with the learned potential PET-MAD (96 atoms): 630 s on 16 vCPUs (AMD EPYC).", "rev-vdW-DF2 search for a saddle and its ends in our DFT code, with the learned potential PET-MAD choosing the steps, 2 runs (96 atoms): 1,674 to 2,806 s each on 16 vCPUs (Intel Xeon).", "rev-vdW-DF2 relaxation of a slab in our DFT code (88 atoms): 45 s on 16 vCPUs (AMD EPYC).", "rev-vdW-DF2 single point on a slab in our DFT code, with a search for lower electronic states, 3 runs (88 to 96 atoms): 29 to 281 s each on 16 vCPUs (AMD EPYC, Intel Xeon).", "r²SCAN+rVV10 single point on a slab in our DFT code, with a search for lower electronic states, 2 runs (88 to 96 atoms): 112 to 135 s each on 16 vCPUs (AMD EPYC).", "optB88-vdW single point on a slab in our DFT code, with a search for lower electronic states, 2 runs (88 to 96 atoms): 32 to 47 s each on 16 vCPUs (AMD EPYC).", "RPBE single point on a slab in our DFT code, with a search for lower electronic states, 2 runs (88 to 96 atoms): 34 to 70 s each on 16 vCPUs (AMD EPYC).", "searches for saddles and their ends with a learned potential, and not DFT (96 atoms): 25 s on one shared H100.", "rev-vdW-DF2 force constants of an adsorbate by finite differences in our DFT code, 2 runs (96 atoms): 511 to 918 s each on 16 vCPUs (AMD EPYC, Intel Xeon)."]}